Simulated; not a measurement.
{"formula": "BaPt4Ge12", "space_group": "Im-3", "property": "surface energy and work function", "of": {"face": "(1 1 0)", "terminations": ["half a plane of Ge, with 2 Ge at 0.94 Å beneath it as cut", "half a plane of Ge, with 2 Ge at 0.33 Å beneath it as cut"]}, "method": {"name": "r²SCAN on a slab", "program": "dft", "known_error": "In our r²SCAN tests, work functions were 0.2 eV too low on average and up to 0.7 (37 faces of 16 crystals), and five elements' mean surface energies within 21% of measurement; compounds' are untested."}, "notes": ["The surface stress is rough: in our test on one face of a metal, it went from 0.8 to 1.9 N/m with the mesh and the thickness.", "The cut leaves half of one plane on each side, and a face that ends in a whole plane can have very different values.", "The slab's two sides differ, so its energy and stress are their means, and any pair of numbers is in the order of the terminations.", "The slab is bare and stoichiometric. A learned potential (PET-OMat) chose its cut and starting positions, from which r²SCAN relaxed it, with its middle held. A reconstruction may have been missed, and no other thickness was tried.", "The values leave out spin–orbit coupling."], "structure": {"cell": {"a": 8.717}, "sites": [["Ba", "2a", 0, 0, 0], ["Pt", "8c", 0.25, 0.25, 0.25], ["Ge", "24g", 0, 0.1518, 0.3566]], "relaxed_in": "r²SCAN", "starting_structure": "a calculated one from the Materials Project", "slab": {"atoms": 68, "thickness_A": 12.3, "surface_cell": {"a": 7.55, "b": 14.46, "gamma": 100.0}}}, "values": {"mean_surface_energy_J_per_m2": 0.99, "work_function_eV": [4.55, 4.05], "mean_tensile_surface_stress_averaged_over_directions_N_per_m": -0.3, "outer_atoms_move_out_from_slab_middle_A": [{"Ge": -0.45}, {"Ge": -0.44}]}, "ground_state": {"method": "r²SCAN", "program": "dft", "energy_above_hull_meV_per_atom": 11, "magnetic_order": "none"}, "notes_on_the_results": {"notes": ["Relaxing forms new Ge–Ge bonds of 2.52 Å in place of severed ones.", "The cut breaks 9.3 Pt–Ge (2.52 Å), 6.5 Ba–Ge (3.38 Å) and 1.9 Ge–Ge (2.50 to 2.65 Å) bonds per nm², for the two new faces together.", "Another cut of this face gives 0.96 J/m², as the mean of its two sides."]}, "run_times": {"this_property": ["The learned potential PET-OMat, first guess at the structure, which DFT may not use (17 atoms): 16 s on 4 vCPUs (Intel Xeon).", "The learned potential PET-OMat, screening and relaxations of candidate slabs, 3 runs (at most 112 atoms): from 90 s (1 face) to 3.9 min (7 faces) on 16 vCPUs, summing to 7.4 min.", "r²SCAN relaxation in a fixed cell, 7 runs (cell with vacuum): from 69 s (34 atoms, 25 k-points, 5 steps) to 8.2 min (68 atoms, 15 k-points, 8 steps) on 16 vCPUs (Intel Xeon), summing to 25 min.", "r²SCAN single point, 11 runs: from 77 s (17 atoms, 704 k-points) to 6.0 min (68 atoms, 32 k-points, cell with vacuum) on 16 vCPUs (Intel Xeon), summing to 32 min.", "Together these used 17 vCPU-hours.", "These runs were for 7 cuts of its faces together."]}}